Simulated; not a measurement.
{"property": "binding of a point defect to a dislocation", "host": "ZnS", "host_structure": "zinc-blende", "dislocation": "30° Shockley partial", "burgers_vector": "1/6⟨112⟩, 2.20 Å long", "line": "⟨110⟩", "glide_plane": "{111}", "core": "S core", "form": "glide set, unreconstructed", "defect": "O in place of S", "series": ["Substitutes for S, and its vacancy, at the 30° Shockley partial (S core) in ZnS, by defect", "O in place of S at the dislocations of ZnS, by dislocation"], "definition": "The defect's energy in the perfect crystal less that at its best place found at the core, each over the same cell without it, so that a positive value means attraction. The defect is defined by the atoms added and removed, and may take any shape. The main value has the Fermi level at the middle of each method's own gap, and on each side the charge that HSE06 makes stable there, among those found. The cores' own bands keep their filling.", "cell": "A periodic cell of 576 atoms, 15.2 Å long along the line, has two straight dislocations of opposite sign, joined by a ribbon of intrinsic stacking fault. Each lies 18 Å from the nearest other, and the cell was strained to cancel its mean stress, except along the line. The two cores are chemically unlike, and can carry opposite charges, which shifts each one's electrostatic potential. One dislocation takes the defect.", "method": "Plane-wave PAW DFT in our DFT code, at 0 K, with no vibrations or spin–orbit coupling. Every run has a cutoff of 330 eV (the middle of its fade, and below the program's default for many elements) and Gaussian smearing of 0.01 eV. r²SCAN relaxed the structures, at its own lattice. The values in HSE06 and a dielectric-dependent r²SCAN hybrid (18.4% exact exchange, which is 1/ε∞ in r²SCAN) are single points on those. Each supercell's energy follows our DFT code's search for lower electronic states, magnetic ones included. The reference is a perfect supercell of 576 atoms with the same length along the line. Forces are under 0.02 eV/Å, at the k-point (¼, ¼, ¼). Charged cells have Kumagai and Oba's correction, with r²SCAN's static permittivity (a mean of 8.5), and the two cells are aligned by the potential at the atoms farthest from the cores. A charge counts only where our own test finds its carriers bound to the defect, and not spread through the cell or along a core. A carrier that only a hybrid's own relaxation would trap is missed.", "search": "At the core the learned potential PET-MAD made 55 relaxations, from unlike sites and from random leaps. At each charge of the main search another learned potential relaxed 31 starts. DFT relaxed 12 structures: the lowest of those and some sites picked for their strain or bonding, and at other charges its own lowest. The perfect crystal was searched likewise, with 5 in DFT.", "known_errors": "This kind of calculation missed its small check against measurements. In Si, r²SCAN binds neutral O 44% and neutral B 90% more strongly than measured, and neutral Au 53% more weakly, though measurements average over sites. A weaker check of sites, mostly against images of nitride alloys, passed with 9 of 10: in eight cases in GaN, AlN and diamond (four from one experiment) r²SCAN puts the solute on the observed side of the core, as its size alone would, and in GaN it picks the dislocation that gathers more Al, but not the one that gathers more Mg. Binding energies in other hosts, and the charge levels, are unchecked. In 15 repeats, a cell with 1.8 times the atoms changed r²SCAN's binding by 0.025 eV (3%) on average, and by up to 0.08 eV (20%) for a charged dopant in GaAs. In 5, a longer line changed it by 0.016 eV (1%) on average. In 29 random cases, two searches from different seeds, one twice as wide and neither with exchanges of atoms, gave main values within 0.05 eV in 25. For a vacancy and an interstitial in SiC they differed by 0.6 and 0.7 eV (19 and 66%). In 6 cases the energy at some charge differed by over 0.1 eV, so the other charges and the levels are less sure. On 67 bindings in 14 semiconductors, r²SCAN in VASP differed by 0.024 eV (2%) on average, and at most by 0.18 eV (43%), for Cu in InP. That leaves out five in which VASP ended in another spin state, and those in which it gave no value. In 58 tests of r²SCAN, PBEsol and RPBE on small cells, these settings gave forces within 0.5% of those at 600 eV with the default cores.", "charge": {"at_the_core": 0, "in_the_perfect_crystal": 0}, "binding_energy_eV": {"r²SCAN": 0.73, "HSE06": 0.71, "dielectric-dependent r²SCAN hybrid": 0.75}, "agreement": "All find attraction. They span 0.04 eV, or 5% of their mean size.", "by_charge": {"+3": {"r²SCAN at the core": "3 Zn at 1.91 Å, 1.0 μB, but not stable while the clean core is neutral, so the core itself may hold these carriers", "r²SCAN in the perfect crystal": "not calculated"}, "+2": {"r²SCAN at the core": "3 Zn at 1.90–1.91 Å, 0.0 μB, but not stable while the clean core is neutral, so the core itself may hold these carriers", "r²SCAN in the perfect crystal": "leaves holes in a band"}, "+1": {"r²SCAN at the core": "3 Zn at 1.90–1.91 Å, 1.0 μB, but not stable while the clean core is neutral, so the core itself may hold these carriers", "r²SCAN in the perfect crystal": "not calculated"}, "0": {"r²SCAN at the core": "3 Zn at 1.89–1.91 Å, 0.0 μB", "r²SCAN in the perfect crystal": "4 Zn at 2.05 Å, 0.0 μB", "binding_eV": {"r²SCAN": 0.73, "HSE06": 0.71}}, "−1": {"r²SCAN at the core": "not calculated", "r²SCAN in the perfect crystal": "4 Zn at 2.03–2.04 Å, 1.0 μB, and metastable, as freeing carriers to a band gains 0.25 eV"}, "−2": {"r²SCAN at the core": "not calculated", "r²SCAN in the perfect crystal": "leaves electrons in a band"}}, "charge_levels": {"about": "Transitions between the charges that count, in eV above the perfect crystal's valence edge, so with no shallow, hydrogen-like ones. HSE06 has only the charges that r²SCAN makes stable in or near its gap, at the core or in the crystal. The core's are given only within the window in which the clean core stays neutral, as judged by the clean array's bands and by opening or forming a bond to trap two carriers, with like trials of one.", "r²SCAN": {"crystal's_gap": 2.71, "in_the_perfect_crystal": "none found", "window": [0.99, 2.47], "at_the_core": "none found", "binding_eV_with_the_Fermi_level_at_the_window's_ends": [0.73, 0.73]}, "HSE06": {"crystal's_gap": 3.38, "in_the_perfect_crystal": "none found", "window": [1.42, 3.14], "at_the_core": "none found", "binding_eV_with_the_Fermi_level_at_the_window's_ends": [0.71, 0.71]}}, "by_place": {"about": "r²SCAN's binding at each unlike place that it relaxed, with the charge 0 there and in the perfect crystal.", "columns": ["x from the core's middle (Å)", "y", "the clean site's volume (% over the crystal's)", "nearest atoms", "binding (eV)"], "rows": [[0.4, -0.3, 10.1, "3 Zn at 1.89–1.91 Å", 0.73], [-2.9, -0.3, -2.0, "3 Zn at 1.90–1.92 Å", 0.61], [1.5, -3.3, -2.3, "4 Zn at 1.98–2.12 Å", 0.21], [-9.4, -9.4, 0.1, "4 Zn at 2.05–2.06 Å", -0.01, "between the dislocations"]]}, "structures_in_r²SCAN": {"about": "Of the main states. Atoms are given in Å from the guest, with z along the line, and at the core y normal to {111}. The crystal's nearest neighbours are 2.33 Å apart. A Löwdin charge depends on its basis, and suits only a comparison of the two places.", "clean_core": {"period_ang": 3.81, "in_7.62_ang_of_line": {"rings_of_3_4_5_or_7_atoms": {}, "atoms_without_their_four_usual_neighbours": {"S bonded to 3 Zn": 2}}, "shortest_and_longest_bonds_ang": {"Zn–S": [2.24, 2.51]}, "least_and_greatest_bond_angle_deg": [86, 135]}, "at_the_core": {"ang_from_the_core's_middle": 0.5, "side": "level with its middle", "clean_site's_Voronoi_volume_percent_over_the_crystal's": 10.1, "clean_site's_neighbours": {"Zn": 3}, "electron's_potential_energy_at_the_clean_site_over_the_far_atoms'_eV": 1.51, "nearest_atoms": "3 Zn at 1.89–1.91 Å", "ang_off_its_site": 0.41, "host_atoms_that_moved_over_0.3_bonds": 0, "Lowdin_charge_e": -1.27, "moment_added_to_the_cell_muB": 0.0, "atoms": ["O 0.00 0.00 0.00", "Zn 1.68 0.82 -0.31", "Zn 0.03 -1.90 0.15", "Zn -1.60 0.80 0.65", "S -3.02 0.23 -1.32", "S -0.07 0.09 3.42", "S 3.09 0.20 1.57", "S 1.08 -2.88 -1.77", "S -2.13 -2.87 0.36", "S 1.68 3.20 -0.69", "S 1.10 -2.93 1.97", "S -1.64 3.22 0.92", "S 3.08 0.22 -2.15", "Zn -1.92 0.97 -3.21", "S -3.12 0.25 2.41", "Zn -3.19 -2.07 -1.53", "S -0.06 0.09 -4.10", "Zn 1.99 0.95 3.50"]}, "in_the_perfect_crystal": {"nearest_atoms": "4 Zn at 2.05 Å", "ang_off_its_site": 0.0, "host_atoms_that_moved_over_0.3_bonds": 0, "Lowdin_charge_e": -1.24, "moment_added_to_the_cell_muB": 0.0, "relaxation_volume_from_the_cell's_pressure_ang3": -19.0, "atoms": ["O 0.00 0.00 0.00", "Zn 1.93 0.68 0.00", "Zn 0.00 -2.05 0.00", "Zn -0.96 0.68 1.68", "Zn -0.96 0.68 -1.68", "S 1.07 -3.04 1.86", "S -3.22 0.00 1.86", "S 1.07 -3.04 -1.86", "S -3.22 0.00 -1.86", "S -1.07 3.04 1.86", "S 3.22 0.00 1.86", "S 3.22 0.00 -1.86", "S -1.07 3.04 -1.86", "S -2.15 -3.04 0.00", "S 2.15 3.04 0.00", "S 0.00 0.00 3.73", "S 0.00 0.00 -3.73"]}}, "run_times": ["r²SCAN relaxation of the host alone in the dipole's cell, with a search for lower electronic states, in our DFT code (576 atoms): 43 s on one H100.", "a search of a defect's sites and shapes, with the learned potential PET-MAD, 2 runs (576 atoms): 183 to 348 s each on 16 vCPUs (AMD EPYC).", "r²SCAN relaxation of the defect in the dipole's cell, with a search for lower electronic states, in our DFT code, 12 runs (576 atoms): 41 to 120 s each on one H100.", "relaxations with a learned potential, and not DFT, 9 runs (576 atoms): 4 to 19 s each on one shared H100.", "r²SCAN relaxation of the host after the guest has left, in the dipole's cell, with a search for lower electronic states, in our DFT code, 5 runs (576 atoms): 44 to 72 s each on one H100.", "HSE06 single point of the defect in the dipole's cell, with a search for lower electronic states, in our DFT code, 4 runs (576 atoms): 96 to 114 s each on one H100.", "HSE06 single point of the host alone in the dipole's cell, with a search for lower electronic states, in our DFT code (576 atoms): 93 s on one H100.", "r²SCAN relaxation of carriers that the clean core traps, in the dipole's cell, with a search for lower electronic states, in our DFT code, 7 runs (576 atoms): 48 to 412 s each on one H100.", "HSE06 single point of carriers that the clean core traps, in the dipole's cell, with a search for lower electronic states, in our DFT code, 3 runs (576 atoms): 89 to 92 s each on one H100.", "dielectric-dependent r²SCAN hybrid single point of the defect in the dipole's cell, with a search for lower electronic states, in our DFT code (576 atoms): 138 s on one H100.", "dielectric-dependent r²SCAN hybrid single point of the host alone in the dipole's cell, with a search for lower electronic states, in our DFT code (576 atoms): 127 s on one H100.", "r²SCAN relaxation of the host alone in the perfect supercell, with a search for lower electronic states, in our DFT code (576 atoms): 36 s on one H100.", "r²SCAN relaxation of the defect in the perfect supercell, with a search for lower electronic states, in our DFT code, 5 runs (576 atoms): 42 to 60 s each on one H100.", "HSE06 single point of the defect in the perfect supercell, with a search for lower electronic states, in our DFT code, 2 runs (576 atoms): 96 to 105 s each on one H100.", "HSE06 single point of the host alone in the perfect supercell, with a search for lower electronic states, in our DFT code (576 atoms): 92 s on one H100.", "dielectric-dependent r²SCAN hybrid single point of the defect in the perfect supercell, with a search for lower electronic states, in our DFT code (576 atoms): 126 s on one H100.", "dielectric-dependent r²SCAN hybrid single point of the host alone in the perfect supercell, with a search for lower electronic states, in our DFT code (576 atoms): 130 s on one H100."]}